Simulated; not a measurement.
{"formula": "AlSb", "space_group": "F-43m", "property": "the electronic and static permittivities, Born charges and optical vibrations at Γ", "method": {"name": "the dielectric response, starting from the crystal as relaxed in r²SCAN+D4", "program": "our DFT code", "run_in": "r²SCAN+D4", "as_run": ["Our DFT code calculated the response to a field by perturbation theory in r²SCAN, and the vibrations at Γ from displacements in r²SCAN+D4, for the relaxed crystal."], "by_quantity": ["birefringence: r²SCAN, of the electrons alone, at long wavelengths; in size", "electronic permittivity: r²SCAN", "refractive index: r²SCAN, of the electrons alone, at long wavelengths"], "in_general": "Perturbation theory gives the electronic permittivity and, except in most magnets, the Born charges. Where it can't take the ground state's functional, another stands in. Harmonic vibrations give the ions' part. Against measurements, r²SCAN's electronic permittivity was typically 5% off (HSE06's 2%), at worst 31% high or 66% low, and the top frequency 3%. Across 120 crystals, r²SCAN's static permittivity was typically 4% off below 20, and 21% above. Our DFT code gives the electrons' response and force constants. A repeat uses VASP. Our own scripts take slopes where runs give only forces or Berry phases, impose symmetry and sum rules, find the modes, and apply Gonze and Lee's formulas."}, "notes": ["Our DFT code calculated the response to a field by perturbation theory in r²SCAN, and the vibrations at Γ from displacements in r²SCAN+D4, for the relaxed crystal."], "structure": {"cell": {"a": 6.157}, "sites": [["Al", "4a", 0, 0, 0], ["Sb", "4c", 0.25, 0.25, 0.25]], "relaxed_in": "r²SCAN+D4", "starting_structure": "a measured one from the Crystallography Open Database"}, "values": {"electronic_permittivity": "10.15 (in r²SCAN)", "static_permittivity": 11.4, "refractive_index": "3.185 (in r²SCAN)", "birefringence": "0 (in r²SCAN)", "lowest_optical_vibration_at_Γ_in_cm⁻¹": 318, "highest_vibration_at_Γ_without_the_longitudinal_shift_in_cm⁻¹": 318, "highest_vibration_at_Γ_with_the_longitudinal_shift_in_cm⁻¹": 337}, "notes_on_the_results": {"notes": ["Electronic permittivity ε∞, with the ions held: 10.15. Well below the gap and above the vibrations, the mean gives a refractive index of 3.185.", "Born charges in e, as means over directions: Al +1.84, Sb −1.84.", "Static permittivity, with the ions free and the cell held: 11.4. The ions' part comes from the vibration at 318 cm⁻¹, whose kinetic energy is 82% Al and 18% Sb.", "Optical vibrations at Γ, without the longitudinal shift, in cm⁻¹: 318* (×3). Those marked * are infrared-active. With the field that a long polar wave brings, the highest frequency in any direction is 337 cm⁻¹."]}, "run_times": {"this_calculation": ["Our DFT code, r²SCAN+D4 finite-difference Γ-point phonons with their ground state (2 atoms, 6×6×6 k-mesh): 4 s on 4 vCPUs (Intel Xeon).", "Our DFT code, r²SCAN DFPT permittivity and Born charges with their ground state (2 atoms, 6×6×6 k-mesh, 8×8×8 k-mesh for the field's response in a reduced basis): 14 s on 4 vCPUs (Intel Xeon).", "Together these used 72 vCPU-seconds."]}}